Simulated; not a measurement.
{"material": "amorphous Nb₅₇La₄₃ oxide", "nominal_atomic_percent": {"La": 14.01, "Nb": 18.57, "O": 67.43}, "how_its_cells_were_made": "The learned potential PET-MAD-S 1.6 cooled 6 melts of about 98 atoms (starting temperature 3500 to 4300 K) at 78 to 94 K/ps, with its pressure corrected to DFT's, to 45% of their starting temperature, and then to 300 K in a few ps. VASP, in r²SCAN+rVV10 without spin, then relaxed each glass's atoms and volume at 0 K. Springs kept the hot anions from pairing. So fast a quench leaves more disorder than a real glass has, and the composition may really crystallise or unmix.", "cell": "Number 1 of 6. One cell's values scatter about the glass's.", "atoms_in_the_cell": {"La": 14, "Nb": 18, "O": 66}, "structure": {"method": "A learned potential's quench, last relaxed in r²SCAN+rVV10 by our DFT code.", "cubic_cell_side_angstrom": 11.299, "positions_angstrom": {"La": [[1.32, 5.0, 5.17], [4.97, 3.64, 7.44], [7.36, 9.05, 5.3], [2.74, 0.45, 2.16], [9.99, 3.0, 7.18], [9.65, 4.98, 11.23], [10.62, 2.58, 3.37], [7.97, 8.5, 1.44], [7.99, 10.0, 8.81], [7.65, 2.41, 9.77], [2.06, 1.4, 6.52], [2.23, 8.79, 5.32], [3.5, 7.71, 11.09], [9.84, 6.93, 7.16]], "Nb": [[6.78, 6.84, 9.37], [1.34, 4.47, 8.85], [8.39, 5.31, 4.56], [3.94, 3.02, 4.01], [7.25, 1.85, 5.36], [7.74, 1.2, 1.68], [6.27, 5.61, 2.23], [5.35, 11.03, 11.17], [4.68, 8.84, 3.0], [10.51, 7.68, 3.59], [10.94, 10.87, 10.54], [4.72, 6.42, 5.07], [0.57, 7.91, 9.47], [10.81, 10.51, 2.38], [1.62, 4.47, 1.23], [10.87, 10.41, 7.41], [4.62, 2.9, 0.22], [4.62, 10.75, 8.06]], "O": [[3.89, 0.91, 11.29], [9.01, 7.24, 4.87], [9.37, 0.54, 2.49], [10.16, 5.11, 4.04], [4.4, 9.81, 1.19], [2.75, 3.23, 0.29], [7.08, 10.74, 0.8], [7.56, 7.59, 7.83], [5.42, 7.33, 1.67], [3.06, 6.53, 5.89], [7.71, 6.06, 1.17], [4.41, 9.86, 9.83], [5.3, 4.49, 0.99], [0.36, 2.81, 5.44], [6.95, 1.56, 3.23], [1.29, 9.02, 10.76], [7.28, 2.4, 7.22], [10.37, 6.77, 9.66], [3.1, 4.44, 8.57], [0.96, 2.75, 8.25], [0.4, 7.21, 5.03], [9.71, 0.55, 7.53], [7.4, 4.32, 3.25], [3.21, 10.15, 7.07], [5.49, 2.65, 5.13], [10.06, 9.73, 0.76], [0.6, 9.04, 3.1], [9.39, 9.3, 6.81], [8.84, 2.74, 4.93], [3.48, 10.13, 3.65], [6.1, 9.99, 7.28], [7.49, 5.2, 9.76], [8.51, 2.71, 0.92], [7.53, 0.09, 5.45], [2.13, 3.84, 3.05], [10.22, 9.44, 9.35], [0.27, 5.2, 7.39], [6.51, 9.38, 3.14], [0.63, 0.1, 0.82], [0.69, 10.73, 5.98], [5.06, 8.34, 5.09], [6.26, 0.22, 9.5], [3.48, 7.48, 3.44], [0.74, 4.57, 10.65], [0.56, 0.54, 3.25], [2.19, 6.18, 1.14], [9.37, 0.51, 10.37], [6.78, 6.6, 3.95], [4.97, 6.79, 9.53], [6.17, 1.64, 0.43], [4.25, 1.25, 7.67], [10.11, 7.0, 1.97], [1.94, 6.69, 9.49], [5.69, 5.64, 6.4], [11.12, 4.12, 1.66], [4.32, 2.34, 2.28], [8.57, 5.01, 6.38], [9.55, 3.52, 9.39], [3.15, 3.61, 5.77], [9.42, 9.32, 3.4], [4.66, 4.99, 3.71], [0.6, 8.46, 7.64], [5.28, 3.16, 9.82], [7.3, 8.32, 10.45], [3.01, 1.43, 4.34], [0.65, 11.22, 8.93]]}}, "density": {"method": "The volume that VASP's r²SCAN+rVV10 gave after the learned potential's quench.", "known_error": "It was 4% from the measured density (root mean square) in 45 oxide glasses and dense films.", "g_per_cm3": 5.38}, "thermal_conductivity": {"method": "Calculated by the harmonic theory of Allen and Feldman, in r²SCAN+rVV10 without spin, by our plane-wave PAW DFT code. That relaxed the cell's atoms again at its volume, to 0.003 eV/Å, and found its force constants by perturbation theory, at 500 eV and Γ. They were interpolated to 4×4×4 wavevectors, with the long-ranged forces of the Born charges. A mode's diffusivity sums its couplings to the others by the heat flux, and we gave that sum's delta function a Gaussian's standard deviation of 1 meV, which is four spacings of the lower half of the modes. The modes have Bose–Einstein statistics, and the structure is frozen at every temperature. Anharmonicity, the long free paths of sound waves, any electrons' heat and a film's interfaces are left out.", "known_error": "It usually reads low, and it failed its check on films. For about 55 bulk oxide glasses at room temperature, it gave a median 0.8 of the measured value, and 0.65 to 1.1 for eight in ten. About a quarter of those were measured as diffusivities, which we multiplied by our own heat capacities. For 19 oxide and nitride films the median was 0.8 too, but that range was 0.5 to 1.6, and it predicted the changes between one laboratory's films no better than assuming none. In–Zn and In–Ga–Zn oxides read 0.45 to 0.75, and no oxide of Hf or Zr could be checked. Other temperatures are nearly unchecked, and the cold values can be much lower still, as Si₃N₄'s was at 100 K.", "at_300_k_w_per_m_k": 0.69, "along_x_y_and_z_at_300_k_w_per_m_k": [0.677, 0.717, 0.676], "by_temperature_w_per_m_k": {"100 K": 0.375, "150 K": 0.498, "200 K": 0.585, "250 K": 0.646, "300 K": 0.69, "400 K": 0.745, "500 K": 0.776, "600 K": 0.795}}, "dielectric_response": {"method": "Perturbation theory in r²SCAN+rVV10 by our DFT code, on a shifted 2×2×2 mesh, with the ions' part from the harmonic modes at Γ. One soft mode can dominate that part in a cell.", "known_error": "These weren't themselves checked against measurements. In 356 oxide cells both constants were a median 2% above those of a method in VASP, whose static constant erred by about 25% against measured oxides. That one was 1.6 to 1.8 times too high for five of nine films with much La or Zr, and only 0.4 to 0.6 of the four highest measured constants, those of Nb₂O₅, SrTa₂O₆, LaLuO₃ and a bismuth borate.", "electronic_dielectric_constant": 4.31, "static_dielectric_constant": 20.5, "mean_born_charges_e": {"La": 4.46, "Nb": 5.36, "O": -2.41}}, "run_times": ["r²SCAN+rVV10 relaxation, perturbation theory with a field and Allen–Feldman sums in our DFT code (98 atoms): 589 s on 16 vCPUs (AMD EPYC)."]}